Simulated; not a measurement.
{"formula": "Cs3KCu2Cl6", "space_group": "P-3m1", "property": "band gap", "method": {"name": "HSE06, without phonons or spin–orbit coupling, but for the values that name the coupling", "program": "dft", "known_error": "In our tests on 80 compounds of Cu or Ag, HSE06 missed the measured gap by 0.35 eV on average, and was usually too narrow."}, "notes": ["The remaining notes are on the crystal's structure and ground state.", "r²SCAN binds monovalent Cu in halides too weakly against divalent Cu and the metal, by 0.3 to 0.5 eV for each Cu atom in our tests against measurement. So it makes the real CuCl, CuBr and CuI unstable, and halides with less Cu too stable."], "values": {"band_gap_eV": 3.71, "gap_type": "direct", "valence_top_at": "Γ", "conduction_bottom_at": "Γ", "least_direct_gap_eV": 3.71, "band_gap_with_spin_orbit_eV": 3.64}, "structure": {"cell": {"a": 7.7, "c": 8.942}, "sites": [["Cs", "1a", 0, 0, 0], ["Cs", "2d", "1/3", "2/3", 0.34], ["K", "1b", 0, 0, 0.5], ["Cu", "2d", "1/3", "2/3", 0.7291], ["Cl", "6i", 0.1691, 0.8309, 0.7159]], "relaxed_in": "r²SCAN+rVV10", "starting_structure": "a calculated one from the Alexandria database"}, "ground_state": {"method": "r²SCAN+rVV10", "program": "dft", "energy_above_hull_meV_per_atom": 112, "band_gap_eV": 2.38, "magnetic_order": "none"}, "notes_on_the_results": {"notes": ["The valence bands are as high at A, to within 0.01 eV.", "The gap with spin–orbit coupling is HSE06's, less the 0.07 eV that the coupling takes from the gap in r²SCAN on this structure."]}, "run_times": {"this_property": ["HSE06 single point with band energies (12 atoms, 18 k-points, bands at 2 k-points): 57 s on 16 vCPUs (Intel Xeon).", "r²SCAN single point, 2 runs (12 atoms): 15 s (18 k-points) and 19 s (5×5×5 k-mesh) on 4 vCPUs (Intel Xeon).", "r²SCAN single point with band energies (12 atoms, 18 k-points, bands at 44 k-points): 15 s on 16 vCPUs (Intel Xeon).", "r²SCAN single point with band energies (12 atoms, 18 k-points, bands at 12 k-points): 15 s on 4 vCPUs (Intel Xeon).", "r²SCAN+SOC single point with band energies (12 atoms, 18 k-points, with a search for the band edges over many further k-points): 14 s on 16 vCPUs (Intel Xeon).", "Together these used 26 vCPU-minutes.", "Of these, the runs added for a study of the band edges with spin–orbit coupling (methods run: r²SCAN, r²SCAN+SOC) used 11 vCPU-minutes.", "A calculation may also rest on runs that weren't added for it."]}}